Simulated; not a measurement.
{"formula": "Hf2CoGa", "space_group": "P2_1/m", "property": "orbital make-up of the electronic states", "method": {"name": "r²SCAN, with Löwdin's projections of the states", "program": "our DFT code", "known_error": "In our tests on 61 crystals, our DFT code and VASP agreed within 0.05 eV on a centre and 1 point on a share nine times in ten, but another choice of orbitals often changes a share by 10 to 60% of itself, and typically moves a centre by 0.1 eV, or by 0.3 for an early metal's d and 0.7 for a metal's p."}, "notes": ["Our DFT code projects the states on free atoms' orbitals, made orthogonal by Löwdin's method, and our own script averages over energy, so counts and shares are approximate.", "A shell's centre is the mean energy of the middle 80% of its filled states, over all its element's atoms, and its marks are the means around their 10% and 90% points. Its count includes its share of the bonds, so a formally empty shell has one too.", "Energies are from the Fermi level, and states are counted down to −12 eV, or −17 for Hf 5d, Ga 4s and Ga 4p. A shell may have gaps between its marks, so its centre is a mean and needn't be a level. Weight in a distant band can pull a mark far out, and the centre too.", "Densities of states are of both spins, and are converged to about 5%, except beside narrow peaks and in dips. Those at the Fermi level are averaged over about 0.1 eV, so beside a steep edge they take in its tail.", "The rest of the states lies in shells that aren't named, such as most elements' outer s, or in no orbital, as between the atoms. Most metals' empty p shells aren't projected on, so their neighbours' counts and shares take in part of that weight.", "These states are calculated without spin–orbit coupling, which would split Hf 5d.", "The remaining notes are on the crystal's structure and ground state.", "r²SCAN puts the magnetic metals Cr, Fe and Co too low in energy beside many of their compounds, so one that has been made can seem unstable, most of all where that element is among its competing phases."], "caution": "The crystal's structure or ground state is in some doubt; see the notes after the results.", "structure": {"cell": {"a": 5.389, "b": 4.024, "c": 6.818, "beta": 110.62}, "sites": [["Hf", "2e", 0.1909, 0.25, 0.4363], ["Hf", "2e", 0.2276, 0.25, 0.9125], ["Co", "2e", 0.6549, 0.25, 0.2938], ["Ga", "2e", 0.6661, 0.25, 0.7835]], "relaxed_in": "r²SCAN", "starting_structure": "a guess, made by putting other elements into a known structure and scaling its cell"}, "values": {"filled_shells": {"Hf 5d": {"electrons_per_atom": 3.0, "centre_eV": -2.16, "lower_mark_eV": -5.2, "upper_mark_eV": -0.5}, "Co 3d": {"electrons_per_atom": 7.8, "centre_eV": -2.11, "lower_mark_eV": -3.2, "upper_mark_eV": -1.0}, "Ga 4s": {"electrons_per_atom": 1.2, "centre_eV": -6.91, "lower_mark_eV": -8.5, "upper_mark_eV": -2.6}, "Ga 4p": {"electrons_per_atom": 2.6, "centre_eV": -2.62, "lower_mark_eV": -5.2, "upper_mark_eV": -0.6}}, "states_at_the_fermi_level_per_eV_per_atom": 0.5, "mean_states_per_eV_per_atom_in_ranges_from_the_fermi_level": {"−1.5 to 0 eV": 0.85, "−0.3 to 0 eV": 0.58, "0 to 0.3 eV": 0.53, "0 to 1.5 eV": 0.74}, "shares_at_the_fermi_level_percent": {"Hf 5d": 60, "Co 3d": 20, "Ga 4p": 11, "Ga 4s": 1, "the rest": 9}, "states_at_the_fermi_level_per_eV_per_atom_of_its_element": {"Hf 5d": 0.6, "Co 3d": 0.4, "Ga 4s": 0.02, "Ga 4p": 0.21}}, "ground_state": {"method": "r²SCAN", "program": "our DFT code", "energy_above_hull_meV_per_atom": 82, "magnetic_order": "antiferromagnetic"}, "notes_on_the_results": {"notes": ["Within 1.5 eV of the Fermi level the density of states, per eV and atom and averaged over about 0.1 eV, is highest (1.21) at −1.10 eV. Within 1.5 eV of the Fermi level it is lowest (0.49) at +0.05 eV.", "The remaining notes are on the crystal's structure and ground state.", "Only some starts reach its moments, and DFT often gives such a metal moments that the real one lacks, so this one's may not be real."]}, "run_times": {"this_property": ["Our DFT code, r²SCAN single point with density of states (8 atoms, 378 k-points, 2,288-point k-mesh for the density of states, spin-polarised): 3.8 min on 16 vCPUs (AMD EPYC)."]}}